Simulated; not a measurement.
{"formula": "K3NaTh2Te6", "space_group": "C2/m", "property": "relaxed structure and formation energy", "method": {"name": "r²SCAN+rVV10", "program": "our DFT code"}, "notes": ["A learned potential took the relaxation's first steps, and DFT finished it. No distortion of lower symmetry was looked for, except any that an order of spins or orbitals brings, so the crystal may be unstable against one.", "The values with spin–orbit coupling rest on a further run, with no atom moved. All the others leave it out. In our tests on ThN and ThTe, the coupling raised the formation energy by 0.01 eV per atom in our DFT code, but by 0.06 and 0.03 in VASP.", "The hull is built from a list of measured and predicted phases of these elements, in the same method. Most of those were relaxed by a learned potential and then loosely by DFT, which in a few left the potential's cell as it was.", "In our tests the cohesive energies of Th to Cm missed by up to 1 eV per atom.", "A label such as K1 counts that element's sites, in the structure's order.", "The formation energy is relative to bcc K, bcc Na, fcc Th and trigonal Te.", "Our list of phases has no other structure of this formula, so none was compared.", "Thorium has no stable isotope, so this crystal is radioactive.", "The gap in r²SCAN+rVV10 is typically 20 to 30% too narrow, by our tests."], "values": {"formation_energy_eV_per_atom": -1.412, "energy_above_hull_meV_per_atom": 30, "cohesive_energy_eV_per_atom": 4.05, "band_gap_eV": 1.46, "gap_is_direct": false, "least_direct_gap_eV": 1.55, "density_g_per_cm3": 5.08, "volume_Å3_per_atom": 37.28, "magnetic_order": "none", "formation_energy_with_spin_orbit_eV_per_atom": -1.408, "band_gap_with_spin_orbit_eV": 1.36, "least_direct_gap_with_spin_orbit_eV": 1.39, "dimensions_of_bonding": 3, "is_polar": false, "nearest_neighbours_Å": {"Th–Te": 2.97, "Na–Te": 3.25, "K–Te": 3.44}, "neighbours": {"K1": "6 Te (4 at 3.45 and 2 at 3.58 Å) [KTe₆ octahedron, angles 80 to 100°]", "K2": "6 Te at 3.44 to 3.58 Å [KTe₆ octahedron, angles 78 to 100°]", "Na": "6 Te (4 at 3.25 and 2 at 3.39 Å) [NaTe₆ octahedron, angles 85 to 95°]", "Th": "6 Te at 2.97 to 3.28 Å [ThTe₆ octahedron, uneven bonds, angles 82 to 95°]", "Te1": "2 Th at 3.13 Å, 1 Na at 3.39 Å and 3 K (1 at 3.49 and 2 at 3.52 Å)", "Te2": "3 Th (2 at 3.21 and 1 at 3.28 Å) and 3 K at 3.58 Å", "Te3": "1 Th at 2.97 Å, 2 Na at 3.25 Å and 3 K (1 at 3.44 and 2 at 3.45 Å)"}, "lowest_mixture_of_other_formulas": [{"formula": "K2ThTe3", "space_group": "C2/m", "share_of_atoms": 0.75, "formation_energy_eV_per_atom": -1.471, "structure_is_by_analogy": true}, {"formula": "Na2ThTe3", "space_group": "C2/m", "share_of_atoms": 0.25, "formation_energy_eV_per_atom": -1.354, "structure_is_from": "Alexandria"}], "energy_above_that_mixture_meV_per_atom": 30}, "structure": {"cell": {"a": 20.973, "b": 4.61, "c": 9.677, "beta": 107}, "sites": [["K", "2a", 0, 0, 0], ["K", "4i", 0.3416, 0, 0.6711], ["Na", "2c", 0, 0, 0.5], ["Th", "4i", 0.34, 0, 0.1789], ["Te", "4i", 0.1689, 0, 0.6094], ["Te", "4i", 0.1768, 0, 0.0599], ["Te", "4i", 0.488, 0, 0.2569]], "relaxed_in": "r²SCAN+rVV10", "before_relaxation": {"source": "a calculated one from the Alexandria database", "space_group": "C2/m", "cell": {"a": 21.259, "b": 4.637, "c": 9.863, "beta": 107.12}, "sites": [["K", "2a", 0, 0, 0], ["K", "4i", 0.3421, 0, 0.6693], ["Na", "2c", 0, 0, 0.5], ["Th", "4i", 0.3395, 0, 0.177], ["Te", "4i", 0.1697, 0, 0.6154], ["Te", "4i", 0.1778, 0, 0.0573], ["Te", "4i", 0.4863, 0, 0.256]]}}, "notes_on_the_results": {"notes": ["Through its 6 Te, Na shares edges with 2 Na and 4 Th. Through its 6 Te, Th shares edges with 2 Na and 4 Th. That count leaves out K.", "No moments survive from a start with parallel spins.", "The band gap is indirect, from the zone-boundary point k = (0, 0, 0.5) to the zone-boundary point k = (1, 0, 0). The least direct gap lies at a point near k = (0.53, 0, 0.07). Here k is in the reciprocal axes of the conventional cell."], "on_the_method": {"known_error": "On compounds with a large volume per atom in our tests, it missed measured formation enthalpies by 0.06 eV per atom and volumes by 1.7% on average. Its competing phases and elements may have used any of our builds. Put on one zero, their energies agreed within 0.13 meV per atom in nine of ten, but about one magnetic run in fifty ended in another state."}}, "run_times": {"relaxation_and_ground_state": ["The learned potential PET-MAD, first guess at the structure, which DFT may not use (12 atoms): 15 s on 4 vCPUs (AMD EPYC).", "Our DFT code, r²SCAN+rVV10 single point, 2 runs (12 atoms): 10 s (15 k-points) and 26 s (24 k-points, spin-polarised) on 4 vCPUs (Intel Xeon).", "Our DFT code, r²SCAN+rVV10 relaxation, 2 runs (12 atoms): 19 s (96 k-points, 2 steps) and 21 s (24 k-points, 7 steps) on 16 vCPUs (Intel Xeon).", "Our DFT code, r²SCAN+rVV10 single point with band energies, 2 runs (12 atoms, 24 k-points): 19 s (bands at 39 k-points) and 27 s (bands at 75 k-points) on 16 vCPUs (Intel Xeon).", "Our DFT code, r²SCAN+rVV10+SOC single point with band energies (12 atoms, 15 k-points, bands at 13 k-points): 26 s on 16 vCPUs (Intel Xeon).", "Together these used 33 vCPU-minutes."]}}